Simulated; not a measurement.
{"formula": "RbBiNiCl6", "space_group": "P312", "property": "Bader charges", "method": {"name": "r²SCAN+U+rVV10 (U = 2.4 eV on Ni), with Bader's analysis of the density", "program": "our DFT code", "known_error": "In our tests on over 100 crystals, our DFT code's and VASP's mean charges of an element differed by 0.01 e in the median, and by about 0.3 e at most, in perchlorates, where our DFT code's match a calculation with all the electrons."}, "notes": ["A Bader charge is not an oxidation state: in a salt it's usually smaller, and in an alloy it also counts how the atoms share the space.", "Our own script averages the atoms' charges, and gives any maximum of the density on a bond between two like atoms of a non-metal or metalloid to those atoms.", "The values leave out spin–orbit coupling.", "The remaining notes are on the crystal's structure and ground state.", "In our tests on five chlorides and bromides, the gap in r²SCAN with a U was up to 1.5 eV too narrow.", "With spin–orbit coupling a gap in r²SCAN+U+rVV10 is usually too narrow, so it needn't be nearer the real one than the gap without.", "r²SCAN+U+rVV10 can choose the wrong magnetic order, or give one to a crystal that really has none."], "caution": "The crystal's structure or ground state is in some doubt; see the notes after the results.", "structure": {"cell": {"a": 6.677, "c": 7.093}, "sites": [["Rb", "1a", 0, 0, 0], ["Bi", "1d", "1/3", "2/3", 0.5], ["Ni", "1f", "2/3", "1/3", 0.5], ["Cl", "6l", 0.3832, 0.033, 0.7038]], "relaxed_in": "r²SCAN+U+rVV10 (U = 2.4 eV on Ni)", "starting_structure": "a calculated one from the Alexandria database"}, "values": {"mean_charges_e": {"Rb": 0.89, "Bi": 1.76, "Ni": 1.2, "Cl": -0.64}, "mean_basin_volumes_Å3": {"Rb": 28.7, "Bi": 20.5, "Ni": 10.3, "Cl": 32.6}}, "ground_state": {"method": "r²SCAN+U+rVV10", "program": "our DFT code", "energy_above_hull_meV_per_atom": 47, "magnetic_order": "ferromagnetic", "kind_of_order_is_decided_in_this_method": false}, "notes_on_the_results": {"notes": ["The basins leave out 7% of the cell, where the density is under 0.001 electrons per bohr³.", "The remaining notes are on the crystal's structure and ground state.", "The magnetic order is undecided, since the lowest states are too close to rank with confidence."]}, "run_times": {"this_property": ["Our DFT code, r²SCAN+U+rVV10 single point with Bader charges (9 atoms, 192 k-points, spin-polarised): 46 s on 16 vCPUs (Intel Xeon)."]}}